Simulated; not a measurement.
{"formula": "Ag5SbO5", "space_group": "C2/m", "property": "orbital make-up of the electronic states", "method": {"name": "r²SCAN, with Löwdin's projections of the states", "program": "our DFT code", "known_error": "In our tests on 61 crystals, our DFT code and VASP agreed within 0.05 eV on a centre and 1 point on a share nine times in ten, but another choice of orbitals often changes a share by 10 to 60% of itself, and typically moves a centre by 0.1 eV, or by 0.3 for an early metal's d and 0.7 for a metal's p."}, "notes": ["Our DFT code projects the states on free atoms' orbitals, made orthogonal by Löwdin's method, and our own script averages over energy, so counts and shares are approximate.", "A shell's centre is the mean energy of the middle 80% of its filled states, over all its element's atoms, and its marks are the means around their 10% and 90% points. Its count includes its share of the bonds, so a formally empty shell has one too.", "What a shell has below the lowest energy that is counted, as in the 2s bands of N, O and F, is left out, so its count can be short.", "Energies are from the valence-band top, and states are counted down to −12 eV, or −17 for Sb 5s. A shell may have gaps between its marks, so its centre is a mean and needn't be a level. Weight in a distant band can pull a mark far out, and the centre too.", "The shares of the highest filled and the lowest empty state are means over any states that are degenerate with them. Those within 0.3 eV can differ, since a flatter band nearby can outweigh that state.", "The rest of the states lies in shells that aren't named, such as most elements' outer s, or in no orbital, as between the atoms. Most metals' empty p shells aren't projected on, so their neighbours' counts and shares take in part of that weight.", "These states are calculated without spin–orbit coupling, which would split Sb 5p.", "The remaining notes are on the crystal's structure and ground state.", "r²SCAN puts Cu's and Ag's filled d levels too high, so such a compound's gap is typically 0.8 to 1.5 eV too narrow, and can close."], "values": {"filled_shells": {"Ag 4d": {"electrons_per_atom": 9.8, "centre_eV": -2.61, "lower_mark_eV": -4.3, "upper_mark_eV": -0.9}, "Sb 5s": {"electrons_per_atom": 0.7, "centre_eV": -8.58, "lower_mark_eV": -9.5, "upper_mark_eV": -4.6}, "Sb 5p": {"electrons_per_atom": 1.1, "centre_eV": -5.26, "lower_mark_eV": -6.9, "upper_mark_eV": -1.9}, "O 2p": {"electrons_per_atom": 5.1, "centre_eV": -3.21, "lower_mark_eV": -6.0, "upper_mark_eV": -0.4}}, "shares_within_0.3_eV_of_the_valence_band_top_percent": {"O 2p": 53, "Ag 4d": 43, "the rest": 4}, "shares_within_0.3_eV_of_the_conduction_band_bottom_percent": {"O 2p": 31, "Ag 4d": 28, "Sb 5s": 3, "the rest": 38}, "shares_of_the_highest_filled_state_percent": {"O 2p": 50, "Ag 4d": 48, "Sb 5p": 1, "the rest": 1}, "shares_of_the_lowest_empty_state_percent": {"O 2p": 40, "Ag 4d": 35, "Sb 5s": 1, "the rest": 24}}, "structure": {"cell": {"a": 12.158, "b": 4.033, "c": 6.967, "beta": 112.46}, "sites": [["Ag", "2a", 0, 0, 0], ["Ag", "4i", 0.3118, 0, 0.6699], ["Ag", "4i", 0.3521, 0, 0.0968], ["Sb", "2c", 0, 0, 0.5], ["O", "2d", 0, 0.5, 0.5], ["O", "4i", 0.0972, 0, 0.3242], ["O", "4i", 0.1479, 0, 0.755]], "relaxed_in": "r²SCAN", "starting_structure": "a calculated one from the Alexandria database"}, "ground_state": {"method": "r²SCAN", "program": "our DFT code", "energy_above_hull_meV_per_atom": 41, "magnetic_order": "none"}, "run_times": {"this_property": ["Our DFT code, r²SCAN single point with density of states (11 atoms, 320 k-points, 2,025-point k-mesh for the density of states): 37 s on 16 vCPUs (AMD EPYC)."]}}